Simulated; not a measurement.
{"formula": "ZnSe2", "space_group": "Pa-3", "property": "electronic permittivity and Born charges", "method": {"name": "HSE06 perturbation theory, with the ions held, on the structure from r²SCAN", "program": "dft", "known_error": "In our tests of HSE06 on 19 crystals without moments, the electronic permittivity was typically 2% from the measured one, and at worst 35% too low."}, "notes": ["The indices and the reflectance, at normal incidence, hold well below the gap and above the vibrations, and the polarisability is by Clausius and Mossotti's relation.", "Tensors have x along a and y in the plane of a and b, and a Born tensor is that of the atom at its site's listed position, with a row for each direction of the field.", "The structure's stability wasn't tested in HSE06.", "The remaining notes are on the crystal's structure and ground state.", "The gap in r²SCAN is typically 20 to 30% too narrow, by our tests."], "caution": "Some of these results are doubtful; see the notes after them.", "values": {"electronic_permittivity": 9.15, "refractive_index": 3.02, "principal_refractive_indices": [3.025, 3.025, 3.025], "birefringence": 0.0, "reflectance_below_the_gap": 0.253, "electronic_polarisability_Å3_per_formula_unit": 10.9, "electronic_permittivity_tensor": [[9.15, 0, 0], [0, 9.15, 0], [0, 0, 9.15]], "born_charges_e": [{"site": "Zn", "mean": 3.02, "tensor": [[3.02, 0.15, -0.28], [-0.28, 3.02, 0.15], [0.15, -0.28, 3.02]]}, {"site": "Se", "mean": -1.51, "tensor": [[-1.51, 0.33, 0.33], [0.33, -1.51, 0.33], [0.33, 0.33, -1.51]]}]}, "structure": {"cell": {"a": 6.307}, "sites": [["Zn", "4a", 0, 0, 0], ["Se", "8c", 0.3917, 0.3917, 0.3917]], "relaxed_in": "r²SCAN", "starting_structure": "a calculated one from the Materials Project"}, "ground_state": {"method": "r²SCAN", "program": "dft", "energy_above_hull_meV_per_atom": 135, "magnetic_order": "none"}, "notes_on_the_results": {"notes": ["Where the gap without exact exchange is narrow or closed, as it is here, HSE06's electronic permittivity can be far off."]}, "run_times": {"this_property": ["HSE06 single point (12 atoms, 32 k-points): 17 s on 16 vCPUs (AMD EPYC).", "HSE06 DFPT permittivity and Born charges with their ground state (12 atoms, 32 k-points, 144-point k-mesh for the field's response in a reduced basis, 2×2×2 k-mesh for the exact exchange in that response): 18 min on 32 vCPUs (AMD EPYC).", "Together these used 9.7 vCPU-hours."]}}